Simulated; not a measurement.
{"formula": "MgRuGa", "space_group": "Amm2", "property": "relaxed structure and formation energy", "method": {"name": "r²SCAN", "program": "dft", "known_error": "On alloys and other crystals with few anions or none in our tests, it missed measured formation enthalpies by 0.05 eV per atom and volumes by 1.5% on average. Its competing phases and elements may have used any of our builds. Put on one zero, their energies agreed within 0.13 meV per atom in nine of ten, but about one magnetic run in fifty ended in another state."}, "notes": ["A learned potential took the relaxation's first steps, and DFT finished it. No distortion of lower symmetry was looked for, except any that an order of spins or orbitals brings, so the crystal may be unstable against one.", "The hull is built from a list of measured and predicted phases of these elements, in the same method. Most of those were relaxed by a learned potential and then loosely by DFT, which in a few left the potential's cell as it was.", "In our tests the cohesive energies of 22 transition metals missed by 0.4 eV per atom on average, and a compound carries its elements' errors in proportion.", "The states at the Fermi level are averaged over about 0.1 eV.", "A label such as Mg1 counts that element's sites, in the structure's order.", "The formation energy is relative to hcp Mg, hcp Ru and α-Ga."], "structure": {"cell": {"a": 4.19, "b": 3.222, "c": 13.129}, "sites": [["Mg", "2a", 0, 0, 0], ["Mg", "2b", 0.5, 0, 0.1886], ["Ru", "2a", 0, 0, 0.327], ["Ru", "2b", 0.5, 0, 0.5254], ["Ga", "2a", 0, 0, 0.669], ["Ga", "2b", 0.5, 0, 0.8703]], "relaxed_in": "r²SCAN", "before_relaxation": {"source": "a calculated one from the Alexandria database", "space_group": "Amm2", "cell": {"a": 4.229, "b": 3.25, "c": 13.266}, "sites": [["Mg", "2a", 0, 0, 0], ["Mg", "2b", 0.5, 0, 0.1892], ["Ru", "2a", 0, 0, 0.327], ["Ru", "2b", 0.5, 0, 0.5265], ["Ga", "2a", 0, 0, 0.6693], ["Ga", "2b", 0.5, 0, 0.8711]]}}, "values": {"formation_energy_eV_per_atom": -0.26, "energy_above_hull_meV_per_atom": 34, "cohesive_energy_eV_per_atom": 3.88, "band_gap_eV": 0.0, "states_at_fermi_level_per_eV_per_atom": 0.32, "unenhanced_sommerfeld_coefficient_mJ_per_K2_per_mol_of_atoms": 0.76, "density_g_per_cm3": 7.31, "volume_Å3_per_atom": 14.77, "magnetic_order": "none", "dimensions_of_bonding": 3, "is_polar": true, "nearest_neighbours_Å": {"Ru–Ga": 2.6, "Mg–Ga": 2.66, "Mg–Ru": 2.66}, "neighbours": {"Mg1": "6 Ru (4 at 2.66 and 2 at 2.78 Å) and 4 Ga (2 at 2.70 and 2 at 2.74 Å)", "Mg2": "6 Ga (4 at 2.66 and 2 at 2.88 Å) and 4 Ru (2 at 2.68 and 2 at 2.77 Å)", "Ru1": "6 Ga (2 at 2.63 and 4 at 2.70 Å) and 4 Mg (2 at 2.77 and 2 at 2.78 Å)", "Ru2": "4 Ga (2 at 2.60 and 2 at 2.82 Å) and 6 Mg (4 at 2.66 and 2 at 2.68 Å)", "Ga1": "4 Ru (2 at 2.63 and 2 at 2.82 Å) and 6 Mg (4 at 2.66 and 2 at 2.74 Å)", "Ga2": "6 Ru (2 at 2.60 and 4 at 2.70 Å) and 4 Mg (2 at 2.70 and 2 at 2.88 Å)"}, "shortest_distances_of_other_pairs_Å": {"Mg–Mg": 3.22, "Ru–Ru": 3.22, "Ga–Ga": 3.22}, "lowest_mixture_of_other_formulas": [{"formula": "MgRuGa2", "space_group": "P2_1/c", "share_of_atoms": 0.444, "formation_energy_eV_per_atom": -0.373, "structure_is_by_analogy": true}, {"formula": "Mg3Ru2", "space_group": "P4_132", "share_of_atoms": 0.278, "formation_energy_eV_per_atom": -0.138, "structure_is_from": "the Materials Project"}, {"formula": "MgRu2Ga2", "space_group": "P4/mbm", "share_of_atoms": 0.278, "formation_energy_eV_per_atom": -0.324, "structure_is_from": "OQMD"}], "energy_above_that_mixture_meV_per_atom": 34}, "notes_on_the_results": {"notes": ["Another structure of this formula, one from OQMD in space group Cmcm, lies 4 meV per atom below the crystal, which counts as a tie, and its volume is about 6% larger.", "No lower state came from starting with parallel spins."]}, "run_times": {"relaxation_and_ground_state": ["The learned potential PET-MAD, first guess at the structure, which DFT may not use (6 atoms): 7 s on 4 vCPUs (AMD EPYC).", "r²SCAN single point, 5 runs (6 atoms): from 13 s (450 k-points, light settings) to 26 s (960 k-points) on 4 vCPUs (Intel Xeon), summing to 1.7 min.", "r²SCAN relaxation (6 atoms, 450 k-points, 5 steps): 35 s on 4 vCPUs (Intel Xeon).", "r²SCAN relaxation (6 atoms, 960 k-points, 4 steps): 16 s on 16 vCPUs (Intel Xeon).", "r²SCAN single point with band energies (6 atoms, 480 k-points, bands at 412 k-points): 17 s on 16 vCPUs (Intel Xeon).", "Together these used 18 vCPU-minutes."]}}